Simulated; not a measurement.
{"property": "migration barrier, by several methods", "host": "SrTiO3", "host_structure": "tetragonal", "defect": "interstitial Ag", "charge": 2, "unpaired_electrons": 1, "definition": "The highest point of the lowest path that was found on which the guest can travel without end in at least one direction, counted from the defect's lowest form (a form is a relaxed local minimum), at a fixed charge and spin. As for diffusion in equilibrium, the path needn't pass through that form, though a guest that starts there has to get out of it first. The guest may take a host atom's site while that atom stays beside it (within 3.3 Å for the lowest form, unless the path has a lower one, and about 4.7 Å on the way, or 0.3 Å more in the larger cell). It leaves out the energy to form the defect, and any trapping at others. That path is r²SCAN's, for travel in all three dimensions, to within about 0.05 eV. A rough first look in r²SCAN tried the charges +2, +1 and 0, and set aside 0, for which it had no lowest form that held its carriers. This one was taken as the lowest of the rest over part of the gap. It needn't be the stable one at a given Fermi level.", "in_every_method": "The structures are r²SCAN's, in fixed supercells on the host's r²SCAN lattice, and the other methods' values are at those. A method shares the doubts of those that it builds on. There is no zero-point, thermal or spin–orbit term, and the two functionals have no added dispersion term. The number of unpaired electrons is held. A charged cell has a uniform background, and no correction, which would nearly cancel in a barrier.", "check_against_measurements": "The only measured barriers of interstitials in oxides were of H, Li and He in TiO₂, SnO₂ and In₂O₃. The methods agreed far better with each other than with those. The search can miss a lower form or path, which no later method would mend, and a measured barrier can include trapping or be along a harder direction.", "methods": [{"method": "r²SCAN", "program": "dft", "how": "Plane-wave PAW DFT, on the host's r²SCAN lattice, with the supercell fixed and all atoms free. Forms were relaxed from many starts and joined by climbing-image elastic bands, in r²SCAN at 420 eV, in 80 sites with one mean-value k-point. The search then went on from its low forms and hops in 270 sites with one mean-value k-point. In all it took 79 relaxations and 45 bands in r²SCAN. r²SCAN's barrier is from single points on the deciding structures, at 520 eV with 2×2×2 k-points. Those runs were made earlier, and aren't among the times below.", "known_error": "It missed 5 measured barriers in oxides by 0.42 eV on average (at worst 1.16 too low).", "barrier_eV": 2.0}, {"method": "HSE06", "program": "dft", "how": "r²SCAN's value, plus the change from r²SCAN to HSE06 in self-consistent single points, in 80 sites at 520 eV with one mean-value k-point.", "known_error": "It missed 5 measured barriers in oxides by 0.44 eV on average (at worst 1.17 too low).", "barrier_eV": 2.1}, {"method": "RPA+ on r²SCAN's orbitals", "program": "dft", "how": "r²SCAN's value, plus the change from r²SCAN to exact exchange with random-phase correlation and a local short-range correction, evaluated once on r²SCAN's orbitals. That is for the whole cell of 80 sites at 500 eV, without the cores' correlation, at the one k-point (½, ½, 0).", "known_error": "It missed 5 measured barriers in oxides by 0.47 eV on average (at worst 1.16 too low). Another k-point moved its change by up to 0.24 eV in a test with a small gap, and by 0.03 or less in four others.", "doubts": ["Some of these results are doubtful; see the notes after them."], "barrier_eV": 2.07, "each_run_with_its_scf": ["25.0 minutes on 32 vCPUs, with 26 GiB", "21.9 minutes on 32 vCPUs, with 26 GiB"], "notes_on_the_results": {"doubts": ["The program warned of lost_moment, as given below."]}}, {"method": "RPA+ on HSE06's orbitals", "program": "dft", "how": "HSE06's value, plus the change from HSE06 to exact exchange with random-phase correlation and a local short-range correction, evaluated once on HSE06's orbitals. That is for the whole cell of 80 sites at 500 eV, without the cores' correlation, at the one k-point (½, ½, 0).", "known_error": "It missed 5 measured barriers in oxides by 0.47 eV on average (at worst 1.16 too low). Other k-points moved its change by up to 0.05 eV in five hops in Si and Ge.", "barrier_eV": 2.13, "each_run_with_its_scf": ["36.4 minutes on 32 vCPUs, with 36 GiB", "31.0 minutes on 32 vCPUs, with 36 GiB"]}, {"method": "CCSD(T) embedded in RPA+", "program": "dft", "how": "The value in RPA+ on HSE06's orbitals, plus the change when coupled cluster with singles, doubles and perturbative triples replaces it for a region around the defect, in the same cell and at the same k-point. It keeps about 8 to 11 virtual natural orbitals for each occupied one, with an MP2 correction for more. The rest of the crystal stays in RPA+.", "known_error": "It missed 5 measured barriers in oxides by 0.46 eV on average (at worst 1.13 too low). A larger region or more virtual orbitals moved it by up to 0.03 eV in five simple closed-shell hops.", "why_null": "It wasn't run, since a region of whole shells, with all the nearest neighbours of the atoms that change, would have over about 33 occupied orbitals, the limit that was set for these machines' memory.", "barrier_eV": null}], "warnings_in_those_runs": {"lost_moment": "An atom or the cell lost its initial magnetic moment."}, "structures": {"about": "r²SCAN's places in the smaller cell, in Å, of the atoms near the change, at the minimum and then at the saddle, where like atoms are paired by nearness. The saddle needn't lie beside the minimum, so the arrows needn't show a single hop, and an atom's periodic image may be nearer to the guest than the place that is shown.", "unit_cell_ang": [[5.518, 0.0, 0.0], [0.0, 5.518, 0.0], [0.0, 0.0, 7.827]], "supercell_ang": [[-11.036, 0.0, 0.0], [0.0, 11.036, 0.0], [5.518, -5.518, -7.827]], "atoms": ["Ag 0.00 0.00 0.00 → 0.72 -0.95 -0.96", "O 1.49 -1.47 0.01 → 2.21 -1.76 0.08", "Sr 0.02 0.03 -2.57 → -0.41 0.63 -2.35", "Ti 2.88 0.04 0.06 → 2.98 0.04 0.13", "Ti 0.03 -2.83 0.06 → -0.05 -3.05 0.17", "O -1.48 -1.47 0.03 → -1.26 -1.28 0.03", "O -1.47 1.49 -0.06 → -1.45 1.51 -0.09", "O 1.47 1.48 -0.10 → 1.26 1.03 -0.16", "O -0.01 -2.63 -2.01 → 0.09 -2.80 -1.82", "O -1.40 1.42 -3.99 → -1.42 1.52 -4.11", "Sr 2.77 -2.70 2.01 → 2.76 -2.74 2.11", "O -0.02 2.82 -2.01 → -0.04 2.94 -2.02", "O 1.40 1.43 -3.98 → 1.44 1.48 -3.86", "O 1.39 -1.37 -4.05 → 1.36 -1.27 -3.75", "O -2.70 -0.04 -2.01 → -2.78 0.10 -1.99", "Sr 2.77 -2.70 -1.94 → 2.90 -2.81 -2.03", "O 4.16 -1.34 0.04 → 4.57 -1.06 0.08", "O -1.37 -1.35 -4.08 → -1.36 -1.31 -3.85", "Sr 0.03 0.06 2.58 → 0.02 0.06 2.05", "O 1.36 -4.14 -0.10 → 1.20 -4.41 0.10", "O 2.75 -0.04 -2.01 → 3.01 0.03 -1.96", "O 2.69 0.08 1.95 → 2.79 0.15 1.97", "O 0.02 -2.78 1.94 → 0.09 -2.66 1.96", "Ti -2.84 0.04 0.06 → -2.68 0.03 0.01", "Ti 0.02 2.89 0.07 → 0.00 2.85 0.02", "O 4.14 -4.12 -0.06 → 4.05 -3.99 0.04", "Ti 0.03 2.85 -3.89 → 0.02 2.98 -4.00", "Ti -2.77 0.05 -3.89 → -2.85 0.05 -3.97", "Ti 0.03 -2.75 -3.90 → 0.01 -2.64 -3.90", "Ti 2.83 0.04 -3.89 → 2.73 0.07 -3.80", "O 0.02 2.66 1.95 → 0.09 2.68 1.93"]}, "run_times": ["r²SCAN single point, in the DFT code, 2 runs (81 atoms): 16 s each on 16 vCPUs (AMD EPYC).", "HSE06 single point, in the DFT code, 2 runs (81 atoms): 84 to 95 s each on 16 vCPUs (AMD EPYC).", "RPA+ single point on r²SCAN's orbitals, in the DFT code, 2 runs (81 atoms): 1,318 to 1,503 s each on 32 vCPUs (AMD EPYC).", "RPA+ single point on HSE06's orbitals, in the DFT code, 2 runs (81 atoms): 1,862 to 2,186 s each on 32 vCPUs (AMD EPYC)."]}